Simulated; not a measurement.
{"formula": "CsAuCl3", "space_group": "I4/mmm", "property": "large polarons", "method": {"name": "r²SCAN+rVV10, by Fröhlich's model and Feynman's solution of it, from the band masses, the Born charges and the vibrations at Γ, with the response to a field in r²SCAN", "program": "dft", "known_error": "In our tests on six simple semiconductors and halides, the electrons' coupling lay within 20% of the value that follows from measurements in five (listed by Devreese, arXiv:cond-mat/0004497) and was half of it in CuCl (whose measured phonon we took from memory), and holes, edges of d or f bands and compounds of Pb, Bi or Po weren't tested."}, "notes": ["Spin–orbit coupling is left out. Where an edge is made of the levels of Au, other than s levels, it can change that carrier's mass severalfold, and the other values change with the mass.", "Masses are in electron masses, at the polar phonons' energy from each band edge, and α is the Fröhlich coupling. The model leaves out short-range forces, which can trap a carrier whatever its α.", "Here k is in the reciprocal vectors of the cell that is given."], "caution": "Some of these results are doubtful; see the notes after them.", "structure": {"cell": {"a": 7.342, "c": 10.799}, "sites": [["Cs", "4d", 0, 0.5, 0.25], ["Au", "2a", 0, 0, 0], ["Au", "2b", 0, 0, 0.5], ["Cl", "4e", 0, 0, 0.2143], ["Cl", "8h", 0.2744, 0.2744, 0]], "relaxed_in": "r²SCAN+rVV10", "starting_structure": "a measured one from the Crystallography Open Database"}, "values": {"electron_frohlich_coupling": null, "electron_polaron_binding_meV": null, "electron_polaron_mass_m_e": null, "hole_frohlich_coupling": null, "hole_polaron_binding_meV": null, "hole_polaron_mass_m_e": null, "mean_longitudinal_polar_phonon_meV": null}, "ground_state": {"method": "r²SCAN+rVV10", "program": "dft", "energy_above_hull_meV_per_atom": 0, "magnetic_order": "none"}, "notes_on_the_results": {"notes": ["A polar vibration is so soft that the coupling depends on small errors in the forces. The lowest polar one lies at 47 cm⁻¹, and its kinetic energy is 67% Cs and 26% Au. Adding (2.5 meV)² to the square of each vibration's energy changes the coupling by more than our limit of 8%.", "ε∞ is 9.74 and ε₀ is 13.6, and 1/ε∞ − 1/ε₀, as a mean over directions, is 0.0362. The longitudinal polar modes that screen most lie between 6 and 18 meV. Of all this, only ε∞ counts as a value.", "Electrons, at a point near k = (0.5, 0, 0): the conductivity mass is 0.19, and α uses ⟨√m⟩² = 0.28. Summed over the polar modes, α is 0.95, and with a mean phonon of 11 meV the length √(ħ/2mω) is 36.0 Å. The polaron is bound by 10.2 meV, and its mass is 0.25. With the band's anisotropy, the coupling is taken to add to the polaron's mass as α = 1.37 would in a round band. By direction and band, the masses run from about 0.079 to 5.9 or more, so one mass stands for them only roughly. None of these numbers for the electrons counts as a value, since they rest on that soft vibration.", "Holes, at a point near k = (0.4, 0, 0): the conductivity mass is 0.20, and α uses ⟨√m⟩² = 0.26. Summed over the polar modes, α is 0.81, and with a mean phonon of 10 meV the length √(ħ/2mω) is 37.3 Å. The polaron is bound by 8.5 meV, and its mass is 0.23. With the band's anisotropy, the coupling is taken to add to the polaron's mass as α = 0.95 would in a round band. By direction and band, the masses run from about 0.083 to 0.94 or more, so one mass stands for them only roughly. None of these numbers for the holes counts as a value, since they rest on that soft vibration.", "With so narrow a calculated gap, ε∞ and a light band's mass can be far off, and the polarons' values with them.", "The remaining notes are on the crystal's structure and ground state.", "In our tests on compounds of Rh, Ir, Pd, Pt or Au with oxygen or a halogen, so narrow a gap in r²SCAN+rVV10 was typically 45 to 65% narrower than HSE06's, which may itself be too wide."]}, "run_times": {"this_property": ["r²SCAN+rVV10 finite-difference Γ-point phonons with their ground state (10 atoms, 5×5×5 k-mesh): 52 s on 16 vCPUs (AMD EPYC).", "r²SCAN DFPT permittivity and Born charges with their ground state (10 atoms, 5×5×5 k-mesh, 14×14×14 k-mesh for the density and further k-points of its own for the field's response): 47 s on 16 vCPUs (AMD EPYC).", "r²SCAN+rVV10 single point with band energies, 2 runs (10 atoms, 75 k-points, bands at 98 k-points): 9 to 11 s each on 16 vCPUs (AMD EPYC).", "Together these used 32 vCPU-minutes."]}}